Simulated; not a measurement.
{"series": "Exchange of X in NbX5 with H2O, in the gas", "what_changes": "the ligand X", "about": "These values are gathered from the members' own records, and the series may have further members that aren't given here. A pair of members is compared in the methods that have both. The methods disagree on it if two put it in opposite orders, each by more than any stated margin, and it's otherwise too close to tell if one is within that margin. Signs are counted likewise. A percentage is null where the mean size is within the margin. Agreement between methods doesn't show that they're right.", "quantities": [{"quantity": "the reaction's enthalpy at 298 K, in kJ/mol", "methods_and_checks": ["Single points, in Gaussian bases, on PBE0-D3(BJ) structures, with shared vibrational and spin–orbit terms. CCSD(T) is in a triple-zeta basis, with MP2's correction to quadruple zeta. A member may never have been made. The check that follows covers only the members that are marked as within it. On 30 measured exchange enthalpies (nearly all the mean, per ligand, of replacing all of a centre's halides, methyls or hydrides with HF or water), ωB97M-V is off by a mean of 5 kJ/mol (11%), and passes the marks that were set beforehand."], "members": [{"member": "NbH5 (X = H)", "ωB97M-V": -188.8, "PBE0-D3(BJ)": -185.6, "r²SCAN-D4": -199.0, "ωB97M(2)": -198.8, "CCSD(T)": -193.5}, {"member": "NbMe5 (X = Me)", "ωB97M-V": -161.5, "PBE0-D3(BJ)": -156.3, "r²SCAN-D4": -167.6, "ωB97M(2)": -166.0, "CCSD(T)": -160.4}, {"member": "NbEt5 (X = Et)", "ωB97M-V": -158.3, "PBE0-D3(BJ)": -156.8, "r²SCAN-D4": -170.4, "ωB97M(2)": -158.3, "CCSD(T)": -154.2}, {"member": "NbF5 (X = F)", "ωB97M-V": 26.2, "PBE0-D3(BJ)": 24.8, "r²SCAN-D4": 29.6, "ωB97M(2)": 25.6, "CCSD(T)": 20.7}, {"member": "NbCl5 (X = Cl)", "ωB97M-V": -6.7, "PBE0-D3(BJ)": 3.1, "r²SCAN-D4": -1.2, "ωB97M(2)": -3.2, "CCSD(T)": -2.0}, {"member": "NbBr5 (X = Br)", "ωB97M-V": -4.2, "PBE0-D3(BJ)": 10.2, "r²SCAN-D4": 2.6, "ωB97M(2)": 8.0, "CCSD(T)": 6.6}, {"member": "NbI5 (X = I)", "ωB97M-V": -15.3, "PBE0-D3(BJ)": 8.3, "r²SCAN-D4": -3.7, "ωB97M(2)": 5.0, "CCSD(T)": 2.9}, {"member": "Nb(NMe2)5 (X = NMe2, dimethylamido)", "ωB97M-V": -45.6, "PBE0-D3(BJ)": -43.4, "r²SCAN-D4": -48.6, "ωB97M(2)": -42.4, "CCSD(T)": -37.3}, {"member": "Nb(NEtMe)5 (X = NEtMe, ethylmethylamido)", "ωB97M-V": -48.2, "PBE0-D3(BJ)": -47.5, "r²SCAN-D4": -54.0, "ωB97M(2)": -44.1}, {"member": "Nb(NEt2)5 (X = NEt2, diethylamido)", "ωB97M-V": -60.0, "PBE0-D3(BJ)": -60.9, "r²SCAN-D4": -68.9, "ωB97M(2)": -56.7}, {"member": "Nb(OMe)5 (X = OMe, methoxo)", "ωB97M-V": 5.4, "PBE0-D3(BJ)": 5.0, "r²SCAN-D4": 5.0, "ωB97M(2)": 7.1, "CCSD(T)": 8.8}, {"member": "Nb(OEt)5 (X = OEt, ethoxo)", "ωB97M-V": 9.9, "PBE0-D3(BJ)": 8.7, "r²SCAN-D4": 7.9, "ωB97M(2)": 11.7, "CCSD(T)": 14.4}, {"member": "Nb(OiPr)5 (X = OiPr, isopropoxo)", "ωB97M-V": 11.6, "PBE0-D3(BJ)": 9.5, "r²SCAN-D4": 7.6, "ωB97M(2)": 12.8}, {"member": "Nb(OtBu)5 (X = OtBu, tert-butoxo)", "ωB97M-V": 4.1, "PBE0-D3(BJ)": 2.3, "r²SCAN-D4": -3.1, "ωB97M(2)": 2.7}], "agreement": {"margin": 4.0, "all methods": {"on_each_member's_sign": {"agree": 10, "disagree": 2, "too_close_to_tell": 2}, "on_each_pair's_order": {"agree": 72, "disagree": 4, "too_close_to_tell": 15}}, "PBE0-D3(BJ) against ωB97M-V": {"on_each_member's_sign": {"agree": 10, "disagree": 2, "too_close_to_tell": 2}, "on_each_pair's_order": {"agree": 73, "disagree": 4, "too_close_to_tell": 14}, "mean_difference": 3.77, "mean_absolute_difference_as_percent_of_the_mean_size": 9.2, "mean_absolute_difference_in_changes_between_members_as_percent_of_their_mean_size": 9.7}, "r²SCAN-D4 against ωB97M-V": {"on_each_member's_sign": {"agree": 10, "disagree": 0, "too_close_to_tell": 4}, "on_each_pair's_order": {"agree": 79, "disagree": 1, "too_close_to_tell": 11}, "mean_difference": -2.31, "mean_absolute_difference_as_percent_of_the_mean_size": 11.7, "mean_absolute_difference_in_changes_between_members_as_percent_of_their_mean_size": 10.5}, "ωB97M(2) against ωB97M-V": {"on_each_member's_sign": {"agree": 10, "disagree": 2, "too_close_to_tell": 2}, "on_each_pair's_order": {"agree": 79, "disagree": 2, "too_close_to_tell": 10}, "mean_difference": 2.49, "mean_absolute_difference_as_percent_of_the_mean_size": 9.1, "mean_absolute_difference_in_changes_between_members_as_percent_of_their_mean_size": 9.6}, "CCSD(T) against ωB97M-V": {"on_each_member's_sign": {"agree": 7, "disagree": 1, "too_close_to_tell": 2}, "on_each_pair's_order": {"agree": 40, "disagree": 1, "too_close_to_tell": 4}, "mean_difference": 4.49, "mean_absolute_difference_as_percent_of_the_mean_size": 10.5, "mean_absolute_difference_in_changes_between_members_as_percent_of_their_mean_size": 8.9}}}, {"quantity": "the saddle point's enthalpy over the separate reactants at 298 K, in kJ/mol", "methods_and_checks": ["Single points, in Gaussian bases, on PBE0-D3(BJ) structures, with shared vibrational and spin–orbit terms. CCSD(T) is in a triple-zeta basis, with MP2's correction to quadruple zeta. A member may never have been made. The check that follows covers only the members that are marked as within it. A check on 9 measured activation energies (of β-hydride elimination from alkyls of B, Al and Ga, and of the decay of SiH4, Si2H6 and GeH4) missed its marks, as only 5 gave a saddle in PBE0. With ωB97M-V added for such saddles, 9 of the same cases give one, and ωB97M-V is off by a mean of 10 kJ/mol (6.3%), and most on Si2H6, whose saddle lies under its products. Its changes between like molecules are 83% off, and too few are clear for a verdict. Any complex of the two reactants isn't calculated here. Where a Lewis acid meets a base such as NH3 or H2O, the barrier from their complex can be higher by 100 kJ/mol or more."], "members": [{"member": "NbH5 (X = H)", "note": "PBE0-D3(BJ) gave no saddle here that could be followed down to both sides, so for this barrier the structures and vibrations of the saddle and the reactants are ωB97M-V's. The saddle lies below the separate reactants, which first bind to each other.", "ωB97M-V": -62.0, "PBE0-D3(BJ)": -76.3, "r²SCAN-D4": -82.4, "ωB97M(2)": -68.8, "CCSD(T)": -65.4}, {"member": "NbMe5 (X = Me)", "ωB97M-V": 14.2, "PBE0-D3(BJ)": 12.7, "r²SCAN-D4": 3.2, "ωB97M(2)": 13.6, "CCSD(T)": 16.8}, {"member": "NbEt5 (X = Et)", "ωB97M-V": 21.0, "PBE0-D3(BJ)": 18.7, "r²SCAN-D4": 8.7, "ωB97M(2)": 21.4, "CCSD(T)": 23.6}, {"member": "NbF5 (X = F)", "note": "In enthalpy the saddle lies below the separate products, so parting those takes more than this barrier.", "ωB97M-V": 9.0, "PBE0-D3(BJ)": 9.1, "r²SCAN-D4": 0.6, "ωB97M(2)": 9.8, "CCSD(T)": 6.6}, {"member": "NbCl5 (X = Cl)", "ωB97M-V": 12.2, "PBE0-D3(BJ)": 11.9, "r²SCAN-D4": 2.5, "ωB97M(2)": 12.4, "CCSD(T)": 14.3}, {"member": "NbBr5 (X = Br)", "ωB97M-V": 17.9, "PBE0-D3(BJ)": 18.6, "r²SCAN-D4": 8.5, "ωB97M(2)": 21.9, "CCSD(T)": 20.2}, {"member": "NbI5 (X = I)", "ωB97M-V": 24.0, "PBE0-D3(BJ)": 24.1, "r²SCAN-D4": 12.6, "ωB97M(2)": 31.8, "CCSD(T)": 29.7}, {"member": "Nb(NMe2)5 (X = NMe2, dimethylamido)", "note": "The saddle lies below the separate reactants, which first bind to each other.", "ωB97M-V": -7.9, "PBE0-D3(BJ)": -8.5, "r²SCAN-D4": -15.5, "ωB97M(2)": -13.4}, {"member": "Nb(NEtMe)5 (X = NEtMe, ethylmethylamido)", "note": "The saddle lies below the separate reactants, which first bind to each other.", "ωB97M-V": -3.0, "PBE0-D3(BJ)": -1.7, "r²SCAN-D4": -12.4, "ωB97M(2)": -4.2}, {"member": "Nb(NEt2)5 (X = NEt2, diethylamido)", "ωB97M-V": 6.6, "PBE0-D3(BJ)": 7.7, "r²SCAN-D4": -3.1, "ωB97M(2)": 5.1}, {"member": "Nb(OMe)5 (X = OMe, methoxo)", "note": "The saddle lies below the separate reactants, which first bind to each other. In enthalpy the saddle lies below the separate products, so parting those takes more than this barrier.", "ωB97M-V": -18.4, "PBE0-D3(BJ)": -19.8, "r²SCAN-D4": -28.3, "ωB97M(2)": -17.3, "CCSD(T)": -19.5}, {"member": "Nb(OEt)5 (X = OEt, ethoxo)", "note": "The saddle lies below the separate reactants, which first bind to each other. In enthalpy the saddle lies below the separate products, so parting those takes more than this barrier.", "ωB97M-V": -18.9, "PBE0-D3(BJ)": -19.1, "r²SCAN-D4": -27.8, "ωB97M(2)": -17.5}, {"member": "Nb(OiPr)5 (X = OiPr, isopropoxo)", "note": "The saddle lies below the separate reactants, which first bind to each other. In enthalpy the saddle lies below the separate products, so parting those takes more than this barrier.", "ωB97M-V": -20.8, "PBE0-D3(BJ)": -19.8, "r²SCAN-D4": -29.3, "ωB97M(2)": -19.0}, {"member": "Nb(OtBu)5 (X = OtBu, tert-butoxo)", "note": "The saddle lies below the separate reactants, which first bind to each other. In enthalpy the saddle lies below the separate products, so parting those takes more than this barrier.", "ωB97M-V": -21.3, "PBE0-D3(BJ)": -20.3, "r²SCAN-D4": -28.3, "ωB97M(2)": -19.9}], "agreement": {"margin": 4.0, "all methods": {"on_each_member's_sign": {"agree": 9, "disagree": 0, "too_close_to_tell": 5}, "on_each_pair's_order": {"agree": 76, "disagree": 0, "too_close_to_tell": 15}}, "PBE0-D3(BJ) against ωB97M-V": {"on_each_member's_sign": {"agree": 13, "disagree": 0, "too_close_to_tell": 1}, "on_each_pair's_order": {"agree": 78, "disagree": 0, "too_close_to_tell": 13}, "mean_difference": -1.09, "mean_absolute_difference_as_percent_of_the_mean_size": 10.1, "mean_absolute_difference_in_changes_between_members_as_percent_of_their_mean_size": 12.1}, "r²SCAN-D4 against ωB97M-V": {"on_each_member's_sign": {"agree": 9, "disagree": 0, "too_close_to_tell": 5}, "on_each_pair's_order": {"agree": 77, "disagree": 0, "too_close_to_tell": 14}, "mean_difference": -10.3, "mean_absolute_difference_as_percent_of_the_mean_size": 55.8, "mean_absolute_difference_in_changes_between_members_as_percent_of_their_mean_size": 11.6}, "ωB97M(2) against ωB97M-V": {"on_each_member's_sign": {"agree": 13, "disagree": 0, "too_close_to_tell": 1}, "on_each_pair's_order": {"agree": 77, "disagree": 0, "too_close_to_tell": 14}, "mean_difference": 0.236, "mean_absolute_difference_as_percent_of_the_mean_size": 13.4, "mean_absolute_difference_in_changes_between_members_as_percent_of_their_mean_size": 14.9}, "CCSD(T) against ωB97M-V": {"on_each_member's_sign": {"agree": 8, "disagree": 0}, "on_each_pair's_order": {"agree": 23, "disagree": 0, "too_close_to_tell": 5}, "mean_difference": 1.05, "mean_absolute_difference_as_percent_of_the_mean_size": 12.4, "mean_absolute_difference_in_changes_between_members_as_percent_of_their_mean_size": 12.1}}}]}